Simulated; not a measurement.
{"formula": "NiSO4", "space_group": "Cmcm", "property": "relaxed structure and formation energy", "method": {"name": "r²SCAN+U (U = 2.4 eV on Ni)", "program": "dft", "known_error": "On oxides and halides with a U in our tests, it missed measured formation enthalpies by 0.03 eV per atom and volumes by 1% on average. Its competing phases and elements may have used any of our builds. Put on one zero, their energies agreed within 0.13 meV per atom in nine of ten, but about one magnetic run in fifty ended in another state."}, "notes": ["The hull is built from a list of measured and predicted phases of these elements, in the same method. Most of those were relaxed by a learned potential and then loosely by DFT, which in a few left the potential's cell as it was.", "The energies of the metals with a U, and of O₂, F₂ and Cl₂, each have a shift that is fitted to measured formation enthalpies.", "A label such as O1 counts that element's sites, in the structure's order.", "The formation energy is relative to Ni's fitted energy, orthorhombic S₈ and O₂'s fitted energy.", "Its gap is called direct or indirect in the zone of the magnetic cell, which is twice as large as the crystal's primitive cell and folds its bands.", "In our tests on oxides of divalent Mn or Ni, the gap in r²SCAN with a U was mostly too narrow, by up to 1.8 eV.", "r²SCAN+U can choose the wrong magnetic order, or give one to a crystal that really has none."], "structure": {"cell": {"a": 5.17, "b": 7.864, "c": 6.323}, "sites": [["Ni", "4a", 0, 0, 0], ["S", "4c", 0, 0.3516, 0.25], ["O", "8f", 0, 0.2516, 0.0564], ["O", "8g", 0.2352, 0.4649, 0.25]], "relaxed_in": "r²SCAN+U (U = 2.4 eV on Ni)", "before_relaxation": {"source": "a measured one from the Crystallography Open Database", "space_group": "Cmcm", "cell": {"a": 5.155, "b": 7.842, "c": 6.338}, "sites": [["Ni", "4a", 0, 0, 0], ["S", "4c", 0, 0.36, 0.25], ["O", "8f", 0, 0.25, 0.05], ["O", "8g", 0.25, 0.48, 0.25]]}}, "values": {"formation_energy_eV_per_atom": -1.521, "energy_above_hull_meV_per_atom": 0, "band_gap_eV": 3.74, "gap_is_direct": false, "least_direct_gap_eV": 3.95, "density_g_per_cm3": 4.0, "volume_Å3_per_atom": 10.71, "magnetic_order": "antiferromagnetic", "kind_of_order_is_decided_in_this_method": true, "net_moment_μB_per_formula_unit": 0.0, "dimensions_of_bonding": 3, "is_polar": false, "nearest_neighbours_Å": {"S–O": 1.46, "Ni–O": 2.01}, "neighbours": {"Ni": "6 O (2 at 2.01 and 4 at 2.11 Å) [NiO₆ octahedron, angles 81 to 99°]", "S": "4 O (2 at 1.46 and 2 at 1.51 Å)", "O1": "1 S at 1.46 Å and 1 Ni at 2.01 Å (S–O–Ni 133°)", "O2": "1 S at 1.51 Å and 2 Ni at 2.11 Å"}, "shortest_distances_of_other_pairs_Å": {"Ni–Ni": 3.16}, "lowest_mixture_of_other_formulas": [{"formula": "NiS2O7", "space_group": "P2_1", "share_of_atoms": 0.556, "formation_energy_eV_per_atom": -1.45, "structure_is_from": "our own calculations"}, {"formula": "Ni2O(SO4)", "space_group": "C2/m", "share_of_atoms": 0.444, "formation_energy_eV_per_atom": -1.381, "structure_is_from": "OQMD"}], "energy_above_that_mixture_meV_per_atom": -102}, "measured": ["Measured at an unlisted temperature: a = 5.155 Å, b = 7.842 Å and c = 6.338 Å (Dimaras, Acta Crystallographica 10, 313, 1957; COD 2310561). The relaxed volume is 0.3% larger. In the measured cell, the relaxed fractional coordinates put every atom within 0.15 Å of its measured place. One S atom's 4 nearest O in the measured crystal lie at a mean of 1.56 Å, and in the relaxed one the same atoms lie at a mean of 1.48 Å. Either the calculation or the measurement may be at fault, since published coordinates are often much less sure than the cell.", "The measured enthalpy of formation is −1.508 eV per atom, at 298 K, taken here to be of the form with space group Cmcm (assessed by DeKock, Bureau of Mines Information Circular 8910, 1982).", "The measured magnetic order is antiferromagnetic (Frazer and Brown, Physical Review, 1962).", "The measured heat capacity is 16.28 J/(K·mol of atoms), at 298 K (assessed by Robie and Hemingway, U.S. Geological Survey Bulletin 2131, 1995).", "The measured standard entropy is 16.88 J/(K·mol of atoms), at 298.15 K (assessed by Robie and Hemingway, U.S. Geological Survey Bulletin 2131, 1995).", "A measured enthalpy of formation is usually for about 298 K, and from the elements in their standard states. It includes zero-point motion and the heat that the compound and its elements take up from 0 K, which a calculated formation energy leaves out.", "A real order can be non-collinear, or repeat over a longer distance than any of the few arrangements that are calculated.", "Measured: density 4.01 g/cm³ (orthorhombic, 298 K).", "Measured: density 4.01 g/cm³ (orthorhombic (I), X-ray density, X-ray diffraction).", "Measured: formation enthalpy -213 kcal/mol (298 K, dissociation pressure).", "Measured: formation enthalpy -213 kcal/mol, or -1.539 eV/atom (298 K, dissociation pressure).", "Measured: volume 10.68 Å³/atom (diffraction)."], "notes_on_the_results": {"notes": ["DFT reaches this structure both by itself and after a learned potential has taken the relaxation's first steps. No distortion of lower symmetry was looked for, except any that an order of spins or orbitals brings, so the crystal may be unstable against one.", "Through its 6 O, Ni shares edges with 2 Ni, and corners with 6 S. Through its 4 O, S shares corners with 6 Ni.", "Another structure of this formula, one built by analogy with a form of CoSO₄, in space group Pnma, lies 8 meV per atom above the crystal.", "The relaxed crystal is itself among the listed phases, one from the Materials Project, and the Materials Project or the COD lists a sample in its space group.", "Occupations of the d shells' natural orbitals, out of 1 for each spin, with U = 2.4 eV on Ni: Ni, majority 1.00 × 4, 0.99 and minority 1.00 × 3, 0.12, 0.11."]}, "run_times": {"relaxation_and_ground_state": ["r²SCAN+U single point, 16 runs: from 5 s (12 atoms, 72 k-points, light settings) to 33 s (12 atoms, 320 k-points, spin-polarised) on 4 vCPUs, summing to 3.3 min.", "r²SCAN+U single point, 3 runs (24 atoms, spin-polarised, light settings): from 6 s to 9 s (both of those: 64 k-points) on 16 vCPUs (AMD EPYC), summing to 24 s.", "r²SCAN+U relaxation, 2 runs (12 atoms, spin-polarised): 10 s (72 k-points, 6 steps) and 11 s (48 k-points, 5 steps) on 4 vCPUs.", "r²SCAN+U single point with band energies, 3 runs (24 atoms, 144 k-points, spin-polarised): from 21 s (bands at 17 k-points) to 1.9 min (bands at 73 k-points) on 4 vCPUs, summing to 2.9 min.", "Together these used 33 vCPU-minutes."]}}